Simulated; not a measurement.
{"formula": "ThGe", "space_group": "Fm-3m", "property": "orbital make-up of the electronic states", "method": {"name": "r²SCAN, with Löwdin's projections of the states", "program": "our DFT code", "known_error": "In our tests on 61 crystals, our DFT code and VASP agreed within 0.05 eV on a centre and 1 point on a share nine times in ten, but another choice of orbitals often changes a share by 10 to 60% of itself, and typically moves a centre by 0.1 eV, or by 0.3 for an early metal's d and 0.7 for a metal's p."}, "notes": ["Our DFT code projects the states on free atoms' orbitals, made orthogonal by Löwdin's method, and our own script averages over energy, so counts and shares are approximate.", "A shell's centre is the mean energy of the middle 80% of its filled states, over all its element's atoms, and its marks are the means around their 10% and 90% points. Its count includes its share of the bonds, so a formally empty shell has one too.", "Energies are from the Fermi level, and states are counted down to −12 eV, or −17 for Th 6d, Ge 4s and Ge 4p. A shell may have gaps between its marks, so its centre is a mean and needn't be a level. Weight in a distant band can pull a mark far out, and the centre too.", "Densities of states are of both spins, and are converged to about 5%, except beside narrow peaks and in dips. Those at the Fermi level are averaged over about 0.1 eV, so beside a steep edge they take in its tail.", "The rest of the states lies in shells that aren't named, such as most elements' outer s, or in no orbital, as between the atoms. Most metals' empty p shells aren't projected on, so their neighbours' counts and shares take in part of that weight.", "The d shell of Th is wide enough to take in part of the neighbours' states, so its weight in the filled states and at the Fermi level can be too high.", "The f shell of Th is empty in the free atom, so its count is mixed in from other states, and its weight in the filled states and at the Fermi level depends much on the projection.", "These states are calculated without spin–orbit coupling, which would split Th 5f and Th 6d."], "values": {"filled_shells": {"Th 6d": {"electrons_per_atom": 2.7, "centre_eV": -1.95, "lower_mark_eV": -6.9, "upper_mark_eV": -0.8}, "Th 5f": {"electrons_per_atom": 0.4, "centre_eV": -1.17, "lower_mark_eV": -4.5, "upper_mark_eV": -0.3}, "Ge 4s": {"electrons_per_atom": 1.3, "centre_eV": -7.67, "lower_mark_eV": -8.2, "upper_mark_eV": -6.4}, "Ge 4p": {"electrons_per_atom": 2.9, "centre_eV": -1.49, "lower_mark_eV": -2.9, "upper_mark_eV": -0.7}}, "states_at_the_fermi_level_per_eV_per_atom": 0.24, "mean_states_per_eV_per_atom_in_ranges_from_the_fermi_level": {"−1.5 to 0 eV": 1.22, "−0.3 to 0 eV": 0.27, "0 to 0.3 eV": 0.26, "0 to 1.5 eV": 0.56}, "shares_at_the_fermi_level_percent": {"Ge 4p": 48, "Th 5f": 30, "Th 6d": 18, "the rest": 3}, "states_at_the_fermi_level_per_eV_per_atom_of_its_element": {"Th 6d": 0.085, "Th 5f": 0.14, "Ge 4s": 0.001, "Ge 4p": 0.23}}, "structure": {"cell": {"a": 6.093}, "sites": [["Th", "4a", 0, 0, 0], ["Ge", "4b", 0.5, 0.5, 0.5]], "relaxed_in": "r²SCAN", "starting_structure": "a measured one from the Crystallography Open Database"}, "ground_state": {"method": "r²SCAN", "program": "our DFT code", "energy_above_hull_meV_per_atom": 0, "magnetic_order": "none"}, "notes_on_the_results": {"notes": ["Within 1.5 eV of the Fermi level the density of states, per eV and atom and averaged over about 0.1 eV, is highest (2.96) at −1.10 eV. It stays above half of that from −1.53 to −0.88 eV, which reaches beyond those 1.5 eV. Within 1.5 eV of the Fermi level it is lowest (0.20) at −0.05 eV.", "The remaining notes are on the crystal's structure and ground state.", "Spin–orbit coupling takes the ground state's density of states at the Fermi level from 0.24 to 0.18 per eV per atom."]}, "run_times": {"this_property": ["Our DFT code, r²SCAN single point with density of states (2 atoms, 10×10×10 k-mesh, 19×19×19 k-mesh for the density of states): 7 s on 4 vCPUs (AMD EPYC)."]}}